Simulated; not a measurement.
{"formula": "CrVO2Cl2", "space_group": "Pmm2", "property": "refractive index and optical absorption", "method": {"name": "r²SCAN+U+rVV10 by independent particles, moved to HSE06's gap, without excitons, local fields, phonons or spin–orbit coupling", "program": "dft", "known_error": "We have no test on magnets, and in our tests on 54 other crystals with direct gaps over 1.2 eV, it missed the refractive index measured below the gap by 3% on average."}, "notes": ["In a magnet one shift for all transitions is crude, and those within an ion's own shell, which colour many such crystals, are missing. Its magnetic order, with its orbitals, has less symmetry than the given structure, and so adds to any difference between polarisations. Domains, or warmth, would average that part out. Local fields would lower the index and the absorption most for light polarised perpendicular to its layers. In our tests on four layered semiconductors, that index less the one within the layers was 0.2 to 0.6 too high, so a large birefringence may be half the real one, and a small one many times too small or of the wrong sign.", "The onsets share the error of HSE06's gap. In our tests on 44 magnetic insulators of 3d metals, HSE06 missed the measured gap, mostly an edge of absorption, by 0.7 eV on average, and was usually too wide.", "The remaining notes are on the crystal's structure and ground state.", "In our tests on oxides, the gap in r²SCAN with a U missed measured ones by 0.5 eV on average, and was about as often too wide as too narrow.", "r²SCAN+U+rVV10 can choose the wrong magnetic order, or give one to a crystal that really has none."], "values": {"refractive_index_at_long_wavelengths": 2.01, "electronic_permittivity": 4.04, "refractive_index_at_589_nm": 2.07, "refractive_index_at_589_nm_by_polarisation": {"along a": 2.13, "along b": 2.05, "along c": 2.03}, "birefringence_at_long_wavelengths": 0.088, "birefringence_at_589_nm": 0.099, "abbe_number": 22, "onset_of_direct_absorption_at_1_per_μm_eV": 3.21, "onset_above_band_gap_eV": 0.2, "onset_of_direct_absorption_at_10_per_μm_eV": 3.96, "direct_absorption_at_589_nm_per_μm": 0, "efficiency_of_an_ideal_solar_cell_0.5_μm_thick_by_direct_absorption_percent": 1.9}, "structure": {"cell": {"a": 3.241, "b": 3.821, "c": 7.796}, "sites": [["Cr", "1a", 0, 0, 0], ["V", "1d", 0.5, 0.5, 0.2243], ["O", "1b", 0, 0.5, 0.0573], ["O", "1c", 0.5, 0, 0.1591], ["Cl", "1b", 0, 0.5, 0.4451], ["Cl", "1c", 0.5, 0, 0.7851]], "relaxed_in": "r²SCAN+U+rVV10 (U = 1 eV on Cr and 1 eV on V)", "starting_structure": "a calculated one from the Open Quantum Materials Database"}, "ground_state": {"method": "r²SCAN+U+rVV10", "program": "dft", "energy_above_hull_meV_per_atom": 20, "magnetic_order": "ferrimagnetic"}, "notes_on_the_results": {"notes": ["Every transition is moved up by 1.45 eV, which makes the least direct gap 3.18 eV, as in HSE06. The band gap in HSE06 is 3.01 eV, and without phonons nothing is absorbed between the two.", "The transition across r²SCAN+U+rVV10's least direct gap is weak: its Kane energy 2|p|²/m is 0.02 eV, as a mean over polarisations (0.02 along a, 0.03 along b and 0.00 along c). No transition at that point up to 3.0 eV higher has a mean Kane energy of 1 eV.", "Some polarisation reaches 1 per μm at 3.18 eV, and at 3.39 eV all of them do, a spread of 0.21 eV. By axis, it is first reached at 3.21 eV along a, 3.18 eV along b and 3.39 eV along c. In between, the strongest absorption falls back to 1.6 per μm, at 3.24 eV.", "Up to 10 eV, the mean ε₂, smoothed by 0.1 eV, has peaks of 1.2 at 4.1 eV and 5.3 at 7.6 eV.", "Sunlight (AM1.5G) offers 1.8 mA/cm² above the band gap of 3.01 eV, of which a film 500 nm thick on a mirror, with no reflection at its front, absorbs 0.8 by direct transitions. With only the radiative loss of a perfect absorber with that gap, a film's efficiency would be 1.9%."]}, "run_times": {"this_property": ["HSE06 single point with band energies (12 atoms, 32 k-points, bands at 2 k-points, spin-polarised): 26 s on 16 vCPUs (AMD EPYC).", "r²SCAN+U+rVV10 single point with independent-particle optics (12 atoms, 192 k-points, 96-point k-mesh for the optics, 116 bands, k·p interpolation between the k-points, spin-polarised): 78 s on 16 vCPUs (Intel Xeon).", "r²SCAN+U+rVV10 single point with independent-particle optics (12 atoms, 192 k-points, 1 k-point for the optics, 39 empty bands, spin-polarised): 50 s on 16 vCPUs (Intel Xeon).", "Together these used 41 vCPU-minutes."]}}